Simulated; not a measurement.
{"formula": "LaRhAl4", "space_group": "Cmcm", "property": "optical response and colour of a metal", "method": {"name": "r²SCAN", "program": "dft", "known_error": "In our tests on 21 metals, its reflectance near 633 nm missed the measured one by 4 percentage points in the median, but by 19 to 28 in copper, TiN and AuAl₂, and in an earlier test by 38 in VN."}, "notes": ["The spectrum is that of independent particles, without local fields or spin–orbit coupling. The free electrons' damping isn't calculated, but taken as 0.1 eV. The transitions between bands are smeared by 0.1 eV, and their lifetimes, which would smooth peaks and dips, are left out.", "A reflectance is a flat surface's at normal incidence, and the colour is that of its mirror reflection in daylight. They and ε are means over polarisations. The film is free-standing and has that mean ε, and the sunlight is AM1.5G. The sphere is far smaller than the wavelength, and a value for a range is a mean over photon energy.", "r²SCAN misplaces the f levels of La, so the transitions from or to them are unreliable.", "The lowest plasmon is taken as the first energy at which ε₁ rises through zero with an ε₂ under 2, or under 5 if that zero is sharp. The strongest peak of energy loss can lie far higher. Over 8 eV ε₁ often grazes zero, so the plasmon can be many eV wide, and another zero could have counted. Its energy hasn't been tested against measurement."], "values": {"unscreened_plasma_energy_of_free_electrons_eV": 4.28, "least_unscreened_plasma_energy_over_polarisations_eV": 2.71, "polarisation_of_plasmon_and_onset": "along a", "lowest_plasmon_eV": 14.81, "interband_onset_eV": null, "reflectance_percent": {"450 nm": 52, "550 nm": 58, "633 nm": 59, "650 nm": 59}, "permittivity_at_633_nm": {"ε1": -4.3, "ε2": 20}, "interband_ε2": {"0.5 eV": 47, "0.75 eV": 53, "1 eV": 42, "1.25 eV": 34, "1.5 eV": 29, "2 eV": 19, "3 eV": 14, "5 eV": 8.1}, "plasmonic_quality_−ε1/ε2_at_633_nm": 0.21, "colour_CIELAB": {"L*": 81, "a*": -2, "b*": 4, "C*": 5}, "sunlight_absorbed_by_an_opaque_piece_percent": 38, "daylight_through_a_10_nm_film_percent": 23, "width_of_hyperbolic_range_eV": 0.0, "absorption_of_a_small_sphere_in_water_um2_per_um3": {"400 to 700 nm": 17, "700 to 1350 nm": 4.5}, "mean_interband_ε2_from_800_to_2500_nm": 41}, "structure": {"cell": {"a": 4.244, "b": 16.27, "c": 6.722}, "sites": [["La", "4c", 0, 0.3851, 0.25], ["Rh", "4c", 0, 0.7232, 0.25], ["Al", "4a", 0, 0, 0], ["Al", "4c", 0, 0.5766, 0.25], ["Al", "8f", 0, 0.1907, 0.0547]], "relaxed_in": "r²SCAN", "starting_structure": "a calculated one from the Alexandria database"}, "ground_state": {"method": "r²SCAN", "program": "dft", "energy_above_hull_meV_per_atom": 52, "magnetic_order": "none"}, "notes_on_the_results": {"notes": ["The free electrons' plasma energy is 4.28 eV (5.4 along a, 2.7 along b and 4.2 along c). The plasmon is given for light polarised along a, where the crystal conducts best. With the transitions between bands, the lowest plasmon lies at 14.81 eV, where that polarisation's ε₁ rises through zero and ε₂, with the free electrons' part, is 0.42.", "For light polarised along a, the ε₂ of the transitions between bands is already over 1 at 0.3 eV, the lowest energy that is looked at, so no onset is given. A clear window, in which it stays under 1 just above the plasmon, is looked for only where the plasmon lies under 5 eV.", "At 633 nm, by axis, ε is −7.9 + 17i along a, 1.1 + 22i along b and −6.1 + 20i along c. Depending on the polarisation, it reflects 62% along a, 54% along b and 60% along c, a contrast of 8 points.", "The absorption of a small sphere of it in water has no strong, clear peak between 0.5 and 5 eV, but rises to 60 μm² per μm³ by 5 eV. The sphere's plasmon needs ε₁ near −3.5 and a small ε₂.", "From 0.36 eV to 1.50 eV, ε₁ is negative for one polarisation and positive for another, and that is the widest of several such stretches. But to count as hyperbolic it has to be larger in size than ε₂ in both, and no such range is 0.05 eV wide. Within that stretch it comes nearest at 0.58 eV, where ε is −52 + 73i along a, 27 + 53i along b and −13 + 51i along c.", "The remaining notes are on the crystal's structure and ground state.", "Another structure of this formula, one built by analogy with a form of LaCoAl₄, in space group Pmma, lies 30 meV per atom below the crystal."]}, "run_times": {"this_property": ["r²SCAN single point with independent-particle optics (12 atoms, 320 k-points, 80-point k-mesh for the optics, 144 bands, k·p interpolation between the k-points): 3.4 min on 4 vCPUs (Intel Xeon)."]}}